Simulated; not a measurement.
{"formula": "La3YbO4Se3", "space_group": "Amm2", "property": "magnetic ground state among collinear orders", "method": {"name": "r²SCAN", "program": "dft", "known_error": "On compounds of Ce, Yb and the actinides in our tests, it told rightly whether a magnet has a net moment or is an antiferromagnet in 29 of 41, and gave moments to 30 of 43 that have no magnetic order. Its competing phases and elements may have used any of our builds. Put on one zero, their energies agreed within 0.13 meV per atom in nine of ten, but about one magnetic run in fifty ended in another state."}, "notes": ["The moments are spins alone, and a site's is that within a sphere whose radius is about 0.4 of its atom's shortest bond.", "The values with spin–orbit coupling rest on a further run, with no atom moved and the spins started along c. All the others leave it out.", "r²SCAN binds trivalent Yb too weakly, by about 0.6 eV for each Yb atom beyond its usual error, and divalent YbCl₂ by 0.4, in our tests against measurement. It also puts Yb's filled 4f levels too high, which narrows the gap of a compound of divalent Yb or closes it.", "Beside the open 4f shell of trivalent Ce, Eu or Yb, the gap in r²SCAN usually opens at the 4f levels, and was 4 to 8 times too narrow in our tests on five oxides."], "caution": "Some of these results are doubtful; see the notes after them.", "structure": {"cell": {"a": 8.438, "b": 4.022, "c": 13.146}, "sites": [["La", "2a", 0, 0, 0], ["La", "4c", 0.242, 0, 0.3143], ["Yb", "2b", 0.5, 0, 0.9744], ["O", "2a", 0, 0, 0.4116], ["O", "2b", 0.5, 0, 0.3877], ["O", "4c", 0.2527, 0, 0.9101], ["Se", "2a", 0, 0, 0.6888], ["Se", "4c", 0.355, 0, 0.6306]], "relaxed_in": "r²SCAN", "starting_structure": "a calculated one from the Open Quantum Materials Database"}, "values": {"magnetic_order": "antiferromagnetic", "kind_of_order_is_decided_in_this_method": true, "net_moment_μB_per_formula_unit": 0.0, "site_moments_μB": {"Yb": [0.77, -0.77]}, "with_spin_orbit": {"sizes_of_spin_moments_μB": {"Yb": 0.69}}, "without_it_on_the_same_k_points": {"sizes_of_spin_moments_μB": {"Yb": 0.77}}, "list_of_orders": [{"order": "the ground state's order (spins opposed in all of the Yb–Yb pairs at 4.02 Å, half at 6.87 Å and all at 8.44 Å)", "energy_meV_per_magnetic_atom": -2.1}, {"order": "spins opposed in all of the Yb–Yb pairs at 4.02 Å, half at 6.87 Å and none at 8.44 Å", "energy_meV_per_magnetic_atom": -1.9}, {"order": "spins opposed in none of the Yb–Yb pairs at 4.02 Å, all at 6.87 Å and all at 8.44 Å", "energy_meV_per_magnetic_atom": -1.3}, {"order": "spins opposed in none of the Yb–Yb pairs at 4.02 Å, none at 6.87 Å and all at 8.44 Å", "energy_meV_per_magnetic_atom": -0.7}, {"order": "parallel spins", "energy_meV_per_magnetic_atom": 0}]}, "ground_state": {"method": "r²SCAN", "program": "dft", "energy_above_hull_meV_per_atom": 17}, "notes_on_the_results": {"notes": ["By their coarse meshes of k-points, the list's energies can be several meV off.", "Spins are opposed in all of the Yb–Yb pairs at 4.02 Å. The spins form alternating (111) layers, 3.5 Å apart.", "This is the lowest state found from seven collinear starts. The list's distances and energies, per Yb, are from rougher runs with fewer k-points, on the structure relaxed from parallel spins. With the full k-points, and relaxed only where that promised a gain, this state lies 2.1 meV per Yb below parallel spins. Relaxing this order promised next to no gain, so its structure is the one to which the parallel start relaxed. The list leaves out further states, from −0.6 up."]}}